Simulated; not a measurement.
{"series": "On fluorinated α-Al₂O₃(0001), with 10.2 F per nm², MCl₃ hands one Cl to one Al atom, and leaves with one of the surface's halogen atoms", "what_changes": "the central atom M", "about": "These values are gathered from the members' own records, and the series may have further members that aren't given here. A pair of members is compared in the methods that have both. The methods disagree on it if two put it in opposite orders, each by more than any stated margin, and it's otherwise too close to tell if one is within that margin. Signs are counted likewise. A percentage is null where the mean size is within the margin. Agreement between methods doesn't show that they're right.", "quantities": [{"quantity": "the barrier from the lowest earlier minimum on the surface to the saddle, in eV", "methods_and_checks": ["A model of a step in thermal atomic layer etching. Materials and reagents are varied systematically, so this pair needn't be a known or workable etch. A star marks what is bound to the surface. Each gas is the one written molecule, though some would condense or form dimers, as those of Al and Ga do strongly. Plane-wave PAW DFT on slabs in the DFT code, with no zero-point terms. A learned potential proposed the structures, r²SCAN+rVV10 converged them, and any other method is a single point on those. This sort missed our check against the temperatures at which chlorosilanes begin to exchange Cl for F on fluoride powders, which tests only an order. Over 14 cases, the path's highest point over the free reagent in r²SCAN+rVV10 put 16 of 22 like pairs (73%) in the measured order, where the mark was 75% and chance gives 50%. No other reagent or sort of surface was tested. Si(CH₃)₄, which doesn't react, lay above SiCl₄ on 5 of the 5 fluorides that have both values, where the mark was 5 of 6. No single step's measured barrier was found. RPBE has no dispersion term, so can put a state that dispersion binds, as it does a large adsorbed molecule, far too high. The methods' agreement is therefore also counted without it. A search with twice the effort and another seed led DFT to a highest saddle or a product over 0.1 eV lower in 8 of 28 repeated cases (by up to 1.19 eV), and to another sort of outcome in 3. On bare oxides alone, it found a lower one in 4 of 7. "], "members": [{"member": "Al", "note": "F* + AlCl₃ → Cl* + AlFCl₂. Al goes to a terminal F of the same Al atom. The Al–F bond is already made at the path's start, and its forming may have a barrier. In r²SCAN+rVV10 this path's own products lie 1.3 eV above the saddle. It's on the prepared surface, which can rebuild to a lower form. Its own record lists a doubt.", "r²SCAN+rVV10": 0.25, "HSE06-D3(BJ)": 0.3, "rev-vdW-DF2": 0.28, "RPBE": 0.42, "ωB97M-V": 0.22}, {"member": "B", "note": "F* + BCl₃ → Cl* + BFCl₂. B goes to a terminal F of the same Al atom. The B–F bond forms before the path's start. Any barrier on the way into that adduct is unknown. It's on the prepared surface, which can rebuild to a lower form. Its own record lists a doubt.", "r²SCAN+rVV10": 0.07, "HSE06-D3(BJ)": 0.08, "rev-vdW-DF2": 0.06, "RPBE": 0.05, "ωB97M-V": 0.07}, {"member": "Ga", "note": "F* + GaCl₃ → Cl* + GaFCl₂. Ga goes to a terminal F of the same Al atom. The Ga–F bond is already made at the path's start, and its forming may have a barrier. In r²SCAN+rVV10 this path's own products lie 1.5 eV above the saddle. It's on the prepared surface, which can rebuild to a lower form. Its own record lists a doubt.", "r²SCAN+rVV10": 0.26, "HSE06-D3(BJ)": 0.3, "rev-vdW-DF2": 0.3, "RPBE": 0.42, "ωB97M-V": 0.23}], "agreement": {"margin": 0.03, "all methods but RPBE": {"on_each_member's_sign": {"agree": 3, "disagree": 0}, "on_each_pair's_order": {"agree": 2, "disagree": 0, "too_close_to_tell": 1}}, "all methods": {"on_each_member's_sign": {"agree": 3, "disagree": 0}, "on_each_pair's_order": {"agree": 2, "disagree": 0, "too_close_to_tell": 1}}, "HSE06-D3(BJ) against r²SCAN+rVV10": {"on_each_member's_sign": {"agree": 3, "disagree": 0}, "on_each_pair's_order": {"agree": 2, "disagree": 0, "too_close_to_tell": 1}, "mean_difference": 0.0333, "mean_absolute_difference_as_percent_of_the_mean_size": 17.2, "mean_absolute_difference_in_changes_between_members_as_percent_of_their_mean_size": 21.1}, "rev-vdW-DF2 against r²SCAN+rVV10": {"on_each_member's_sign": {"agree": 3, "disagree": 0}, "on_each_pair's_order": {"agree": 2, "disagree": 0, "too_close_to_tell": 1}, "mean_difference": 0.02, "mean_absolute_difference_as_percent_of_the_mean_size": 13.8, "mean_absolute_difference_in_changes_between_members_as_percent_of_their_mean_size": 26.3}, "ωB97M-V against r²SCAN+rVV10": {"on_each_member's_sign": {"agree": 3, "disagree": 0}, "on_each_pair's_order": {"agree": 2, "disagree": 0, "too_close_to_tell": 1}, "mean_difference": -0.02, "mean_absolute_difference_as_percent_of_the_mean_size": 10.3, "mean_absolute_difference_in_changes_between_members_as_percent_of_their_mean_size": 15.8}, "RPBE against r²SCAN+rVV10": {"on_each_member's_sign": {"agree": 3, "disagree": 0}, "on_each_pair's_order": {"agree": 2, "disagree": 0, "too_close_to_tell": 1}, "mean_difference": 0.103, "mean_absolute_difference_as_percent_of_the_mean_size": 60.3, "mean_absolute_difference_in_changes_between_members_as_percent_of_their_mean_size": 100.0}}}, {"quantity": "the largest rise on the whole way from the reactants to the products, any desorption included, in eV", "methods_and_checks": ["A model of a step in thermal atomic layer etching. Materials and reagents are varied systematically, so this pair needn't be a known or workable etch. A star marks what is bound to the surface. Each gas is the one written molecule, though some would condense or form dimers, as those of Al and Ga do strongly. Plane-wave PAW DFT on slabs in the DFT code, with no zero-point terms. A learned potential proposed the structures, r²SCAN+rVV10 converged them, and any other method is a single point on those. This sort missed our check against the temperatures at which chlorosilanes begin to exchange Cl for F on fluoride powders, which tests only an order. Over 14 cases, the path's highest point over the free reagent in r²SCAN+rVV10 put 16 of 22 like pairs (73%) in the measured order, where the mark was 75% and chance gives 50%. No other reagent or sort of surface was tested. Si(CH₃)₄, which doesn't react, lay above SiCl₄ on 5 of the 5 fluorides that have both values, where the mark was 5 of 6. No single step's measured barrier was found. RPBE has no dispersion term, so can put a state that dispersion binds, as it does a large adsorbed molecule, far too high. The methods' agreement is therefore also counted without it. A search with twice the effort and another seed led DFT to a highest saddle or a product over 0.1 eV lower in 8 of 28 repeated cases (by up to 1.19 eV), and to another sort of outcome in 3. On bare oxides alone, it found a lower one in 4 of 7. "], "members": [{"member": "Al", "note": "F* + AlCl₃ → Cl* + AlFCl₂. Al goes to a terminal F of the same Al atom. The Al–F bond is already made at the path's start, and its forming may have a barrier. In r²SCAN+rVV10 this path's own products lie 1.3 eV above the saddle. It's on the prepared surface, which can rebuild to a lower form. Its own record lists a doubt.", "r²SCAN+rVV10": 1.87, "HSE06-D3(BJ)": 1.81, "rev-vdW-DF2": 1.51, "RPBE": 0.65, "ωB97M-V": 1.82}, {"member": "B", "note": "F* + BCl₃ → Cl* + BFCl₂. B goes to a terminal F of the same Al atom. The B–F bond forms before the path's start. Any barrier on the way into that adduct is unknown. It's on the prepared surface, which can rebuild to a lower form. In r²SCAN+rVV10 it is the leaving molecule's desorption (with any later settling of the surface), after the exchange, from the most strongly bound state that a separate search found, into which no path was calculated. Along the path alone it's 0.36 eV. Its own record lists a doubt.", "r²SCAN+rVV10": 0.52, "HSE06-D3(BJ)": 0.42, "rev-vdW-DF2": 0.34, "RPBE": 0.53, "ωB97M-V": 0.51}, {"member": "Ga", "note": "F* + GaCl₃ → Cl* + GaFCl₂. Ga goes to a terminal F of the same Al atom. The Ga–F bond is already made at the path's start, and its forming may have a barrier. In r²SCAN+rVV10 this path's own products lie 1.5 eV above the saddle. It's on the prepared surface, which can rebuild to a lower form. Its own record lists a doubt.", "r²SCAN+rVV10": 1.74, "HSE06-D3(BJ)": 1.67, "rev-vdW-DF2": 1.45, "RPBE": 0.72, "ωB97M-V": 1.71}], "agreement": {"margin": 0.03, "all methods but RPBE": {"on_each_member's_sign": {"agree": 3, "disagree": 0}, "on_each_pair's_order": {"agree": 3, "disagree": 0}}, "all methods": {"on_each_member's_sign": {"agree": 3, "disagree": 0}, "on_each_pair's_order": {"agree": 2, "disagree": 1}}, "HSE06-D3(BJ) against r²SCAN+rVV10": {"on_each_member's_sign": {"agree": 3, "disagree": 0}, "on_each_pair's_order": {"agree": 3, "disagree": 0}, "mean_difference": -0.0767, "mean_absolute_difference_as_percent_of_the_mean_size": 5.6, "mean_absolute_difference_in_changes_between_members_as_percent_of_their_mean_size": 3.0}, "rev-vdW-DF2 against r²SCAN+rVV10": {"on_each_member's_sign": {"agree": 3, "disagree": 0}, "on_each_pair's_order": {"agree": 3, "disagree": 0}, "mean_difference": -0.277, "mean_absolute_difference_as_percent_of_the_mean_size": 20.1, "mean_absolute_difference_in_changes_between_members_as_percent_of_their_mean_size": 13.3}, "ωB97M-V against r²SCAN+rVV10": {"on_each_member's_sign": {"agree": 3, "disagree": 0}, "on_each_pair's_order": {"agree": 3, "disagree": 0}, "mean_difference": -0.03, "mean_absolute_difference_as_percent_of_the_mean_size": 2.2, "mean_absolute_difference_in_changes_between_members_as_percent_of_their_mean_size": 3.0}, "RPBE against r²SCAN+rVV10": {"on_each_member's_sign": {"agree": 3, "disagree": 0}, "on_each_pair's_order": {"agree": 2, "disagree": 1}, "mean_difference": -0.743, "mean_absolute_difference_as_percent_of_the_mean_size": 54.5, "mean_absolute_difference_in_changes_between_members_as_percent_of_their_mean_size": 91.1}}}, {"quantity": "the saddle's energy from the gas, in eV", "methods_and_checks": ["A model of a step in thermal atomic layer etching. Materials and reagents are varied systematically, so this pair needn't be a known or workable etch. A star marks what is bound to the surface. Each gas is the one written molecule, though some would condense or form dimers, as those of Al and Ga do strongly. Plane-wave PAW DFT on slabs in the DFT code, with no zero-point terms. A learned potential proposed the structures, r²SCAN+rVV10 converged them, and any other method is a single point on those. This sort missed our check against the temperatures at which chlorosilanes begin to exchange Cl for F on fluoride powders, which tests only an order. Over 14 cases, the path's highest point over the free reagent in r²SCAN+rVV10 put 16 of 22 like pairs (73%) in the measured order, where the mark was 75% and chance gives 50%. No other reagent or sort of surface was tested. Si(CH₃)₄, which doesn't react, lay above SiCl₄ on 5 of the 5 fluorides that have both values, where the mark was 5 of 6. No single step's measured barrier was found. RPBE has no dispersion term, so can put a state that dispersion binds, as it does a large adsorbed molecule, far too high. The methods' agreement is therefore also counted without it. A search with twice the effort and another seed led DFT to a highest saddle or a product over 0.1 eV lower in 8 of 28 repeated cases (by up to 1.19 eV), and to another sort of outcome in 3. On bare oxides alone, it found a lower one in 4 of 7. "], "members": [{"member": "Al", "note": "F* + AlCl₃ → Cl* + AlFCl₂. Al goes to a terminal F of the same Al atom. The Al–F bond is already made at the path's start, and its forming may have a barrier. In r²SCAN+rVV10 this path's own products lie 1.3 eV above the saddle. It's on the prepared surface, which can rebuild to a lower form. Its own record lists a doubt.", "r²SCAN+rVV10": -1.34, "HSE06-D3(BJ)": -1.32, "rev-vdW-DF2": -1.07, "RPBE": -0.16, "ωB97M-V": -1.34}, {"member": "B", "note": "F* + BCl₃ → Cl* + BFCl₂. B goes to a terminal F of the same Al atom. The B–F bond forms before the path's start. Any barrier on the way into that adduct is unknown. It's on the prepared surface, which can rebuild to a lower form. Its own record lists a doubt.", "r²SCAN+rVV10": -0.43, "HSE06-D3(BJ)": -0.43, "rev-vdW-DF2": -0.26, "RPBE": 0.53, "ωB97M-V": -0.45}, {"member": "Ga", "note": "F* + GaCl₃ → Cl* + GaFCl₂. Ga goes to a terminal F of the same Al atom. The Ga–F bond is already made at the path's start, and its forming may have a barrier. In r²SCAN+rVV10 this path's own products lie 1.5 eV above the saddle. It's on the prepared surface, which can rebuild to a lower form. Its own record lists a doubt.", "r²SCAN+rVV10": -0.9, "HSE06-D3(BJ)": -0.86, "rev-vdW-DF2": -0.6, "RPBE": 0.28, "ωB97M-V": -0.89}], "agreement": {"margin": 0.03, "all methods but RPBE": {"on_each_member's_sign": {"agree": 3, "disagree": 0}, "on_each_pair's_order": {"agree": 3, "disagree": 0}}, "all methods": {"on_each_member's_sign": {"agree": 1, "disagree": 2}, "on_each_pair's_order": {"agree": 3, "disagree": 0}}, "HSE06-D3(BJ) against r²SCAN+rVV10": {"on_each_member's_sign": {"agree": 3, "disagree": 0}, "on_each_pair's_order": {"agree": 3, "disagree": 0}, "mean_difference": 0.02, "mean_absolute_difference_as_percent_of_the_mean_size": 2.2, "mean_absolute_difference_in_changes_between_members_as_percent_of_their_mean_size": 4.4}, "rev-vdW-DF2 against r²SCAN+rVV10": {"on_each_member's_sign": {"agree": 3, "disagree": 0}, "on_each_pair's_order": {"agree": 3, "disagree": 0}, "mean_difference": 0.247, "mean_absolute_difference_as_percent_of_the_mean_size": 27.7, "mean_absolute_difference_in_changes_between_members_as_percent_of_their_mean_size": 14.3}, "ωB97M-V against r²SCAN+rVV10": {"on_each_member's_sign": {"agree": 3, "disagree": 0}, "on_each_pair's_order": {"agree": 3, "disagree": 0}, "mean_difference": -0.00333, "mean_absolute_difference_as_percent_of_the_mean_size": 1.1, "mean_absolute_difference_in_changes_between_members_as_percent_of_their_mean_size": 3.3}, "RPBE against r²SCAN+rVV10": {"on_each_member's_sign": {"agree": 1, "disagree": 2}, "on_each_pair's_order": {"agree": 3, "disagree": 0}, "mean_difference": 1.11, "mean_absolute_difference_as_percent_of_the_mean_size": 124.3, "mean_absolute_difference_in_changes_between_members_as_percent_of_their_mean_size": 24.2}}}, {"quantity": "the adsorption energy, in eV", "methods_and_checks": ["A model of a step in thermal atomic layer etching. Materials and reagents are varied systematically, so this pair needn't be a known or workable etch. A star marks what is bound to the surface. Each gas is the one written molecule, though some would condense or form dimers, as those of Al and Ga do strongly. Plane-wave PAW DFT on slabs in the DFT code, with no zero-point terms. A learned potential proposed the structures, r²SCAN+rVV10 converged them, and any other method is a single point on those. This sort missed our check against the temperatures at which chlorosilanes begin to exchange Cl for F on fluoride powders, which tests only an order. Over 14 cases, the path's highest point over the free reagent in r²SCAN+rVV10 put 16 of 22 like pairs (73%) in the measured order, where the mark was 75% and chance gives 50%. No other reagent or sort of surface was tested. Si(CH₃)₄, which doesn't react, lay above SiCl₄ on 5 of the 5 fluorides that have both values, where the mark was 5 of 6. No single step's measured barrier was found. RPBE has no dispersion term, so can put a state that dispersion binds, as it does a large adsorbed molecule, far too high. The methods' agreement is therefore also counted without it. A search with twice the effort and another seed led DFT to a highest saddle or a product over 0.1 eV lower in 8 of 28 repeated cases (by up to 1.19 eV), and to another sort of outcome in 3. On bare oxides alone, it found a lower one in 4 of 7. "], "members": [{"member": "Al", "note": "F* + AlCl₃ → Cl* + AlFCl₂. The gas is bound as an adduct, by its Al to the surface's F. It's on the prepared surface, which can rebuild to a lower form. Its own record lists a doubt.", "r²SCAN+rVV10": -1.6, "HSE06-D3(BJ)": -1.63, "rev-vdW-DF2": -1.35, "RPBE": -0.58, "ωB97M-V": -1.56}, {"member": "B", "note": "F* + BCl₃ → Cl* + BFCl₂. The gas is bound as an adduct, by its B to the surface's F. It's on the prepared surface, which can rebuild to a lower form. Its own record lists a doubt.", "r²SCAN+rVV10": -0.51, "HSE06-D3(BJ)": -0.51, "rev-vdW-DF2": -0.32, "RPBE": 0.49, "ωB97M-V": -0.52}, {"member": "Ga", "note": "F* + GaCl₃ → Cl* + GaFCl₂. The gas is bound as an adduct, by its Ga to the surface's F. It's on the prepared surface, which can rebuild to a lower form. Its own record lists a doubt.", "r²SCAN+rVV10": -1.16, "HSE06-D3(BJ)": -1.16, "rev-vdW-DF2": -0.9, "RPBE": -0.14, "ωB97M-V": -1.12}], "agreement": {"margin": 0.03, "all methods but RPBE": {"on_each_member's_sign": {"agree": 3, "disagree": 0}, "on_each_pair's_order": {"agree": 3, "disagree": 0}}, "all methods": {"on_each_member's_sign": {"agree": 2, "disagree": 1}, "on_each_pair's_order": {"agree": 3, "disagree": 0}}, "HSE06-D3(BJ) against r²SCAN+rVV10": {"on_each_member's_sign": {"agree": 3, "disagree": 0}, "on_each_pair's_order": {"agree": 3, "disagree": 0}, "mean_difference": -0.01, "mean_absolute_difference_as_percent_of_the_mean_size": 0.9, "mean_absolute_difference_in_changes_between_members_as_percent_of_their_mean_size": 2.8}, "rev-vdW-DF2 against r²SCAN+rVV10": {"on_each_member's_sign": {"agree": 3, "disagree": 0}, "on_each_pair's_order": {"agree": 3, "disagree": 0}, "mean_difference": 0.233, "mean_absolute_difference_as_percent_of_the_mean_size": 21.4, "mean_absolute_difference_in_changes_between_members_as_percent_of_their_mean_size": 6.4}, "ωB97M-V against r²SCAN+rVV10": {"on_each_member's_sign": {"agree": 3, "disagree": 0}, "on_each_pair's_order": {"agree": 3, "disagree": 0}, "mean_difference": 0.0233, "mean_absolute_difference_as_percent_of_the_mean_size": 2.8, "mean_absolute_difference_in_changes_between_members_as_percent_of_their_mean_size": 4.6}, "RPBE against r²SCAN+rVV10": {"on_each_member's_sign": {"agree": 2, "disagree": 1}, "on_each_pair's_order": {"agree": 3, "disagree": 0}, "mean_difference": 1.01, "mean_absolute_difference_as_percent_of_the_mean_size": 93.0, "mean_absolute_difference_in_changes_between_members_as_percent_of_their_mean_size": 1.8}}}, {"quantity": "the reaction energy, in eV", "methods_and_checks": ["A model of a step in thermal atomic layer etching. Materials and reagents are varied systematically, so this pair needn't be a known or workable etch. A star marks what is bound to the surface. Each gas is the one written molecule, though some would condense or form dimers, as those of Al and Ga do strongly. Plane-wave PAW DFT on slabs in the DFT code, with no zero-point terms. A learned potential proposed the structures, r²SCAN+rVV10 converged them, and any other method is a single point on those. This sort missed our check against the temperatures at which chlorosilanes begin to exchange Cl for F on fluoride powders, which tests only an order. Over 14 cases, the path's highest point over the free reagent in r²SCAN+rVV10 put 16 of 22 like pairs (73%) in the measured order, where the mark was 75% and chance gives 50%. No other reagent or sort of surface was tested. Si(CH₃)₄, which doesn't react, lay above SiCl₄ on 5 of the 5 fluorides that have both values, where the mark was 5 of 6. No single step's measured barrier was found. RPBE has no dispersion term, so can put a state that dispersion binds, as it does a large adsorbed molecule, far too high. The methods' agreement is therefore also counted without it. A search with twice the effort and another seed led DFT to a highest saddle or a product over 0.1 eV lower in 8 of 28 repeated cases (by up to 1.19 eV), and to another sort of outcome in 3. On bare oxides alone, it found a lower one in 4 of 7. "], "members": [{"member": "Al", "note": "F* + AlCl₃ → Cl* + AlFCl₂. It's on the prepared surface, which can rebuild to a lower form. Its own record lists a doubt.", "r²SCAN+rVV10": -0.03, "HSE06-D3(BJ)": -0.07, "rev-vdW-DF2": -0.04, "RPBE": 0.05, "ωB97M-V": -0.05}, {"member": "B", "note": "F* + BCl₃ → Cl* + BFCl₂. It's on the prepared surface, which can rebuild to a lower form. Its own record lists a doubt.", "r²SCAN+rVV10": -0.4, "HSE06-D3(BJ)": -0.46, "rev-vdW-DF2": -0.35, "RPBE": -0.29, "ωB97M-V": -0.44}, {"member": "Ga", "note": "F* + GaCl₃ → Cl* + GaFCl₂. It's on the prepared surface, which can rebuild to a lower form. Its own record lists a doubt.", "r²SCAN+rVV10": 0.55, "HSE06-D3(BJ)": 0.51, "rev-vdW-DF2": 0.55, "RPBE": 0.58, "ωB97M-V": 0.54}], "agreement": {"margin": 0.03, "all methods but RPBE": {"on_each_member's_sign": {"agree": 2, "disagree": 0, "too_close_to_tell": 1}, "on_each_pair's_order": {"agree": 3, "disagree": 0}}, "all methods": {"on_each_member's_sign": {"agree": 2, "disagree": 1}, "on_each_pair's_order": {"agree": 3, "disagree": 0}}, "HSE06-D3(BJ) against r²SCAN+rVV10": {"on_each_member's_sign": {"agree": 2, "disagree": 0, "too_close_to_tell": 1}, "on_each_pair's_order": {"agree": 3, "disagree": 0}, "mean_difference": -0.0467, "mean_absolute_difference_as_percent_of_the_mean_size": 14.3, "mean_absolute_difference_in_changes_between_members_as_percent_of_their_mean_size": 2.1}, "rev-vdW-DF2 against r²SCAN+rVV10": {"on_each_member's_sign": {"agree": 2, "disagree": 0, "too_close_to_tell": 1}, "on_each_pair's_order": {"agree": 3, "disagree": 0}, "mean_difference": 0.0133, "mean_absolute_difference_as_percent_of_the_mean_size": 6.1, "mean_absolute_difference_in_changes_between_members_as_percent_of_their_mean_size": 6.3}, "ωB97M-V against r²SCAN+rVV10": {"on_each_member's_sign": {"agree": 2, "disagree": 0, "too_close_to_tell": 1}, "on_each_pair's_order": {"agree": 3, "disagree": 0}, "mean_difference": -0.0233, "mean_absolute_difference_as_percent_of_the_mean_size": 7.1, "mean_absolute_difference_in_changes_between_members_as_percent_of_their_mean_size": 3.2}, "RPBE against r²SCAN+rVV10": {"on_each_member's_sign": {"agree": 2, "disagree": 0, "too_close_to_tell": 1}, "on_each_pair's_order": {"agree": 3, "disagree": 0}, "mean_difference": 0.0733, "mean_absolute_difference_as_percent_of_the_mean_size": 22.4, "mean_absolute_difference_in_changes_between_members_as_percent_of_their_mean_size": 8.4}}}]}